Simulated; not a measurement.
{"formula": "RuPdPt2", "space_group": "P4/mmm", "property": "orbital make-up of the electronic states", "method": {"name": "r²SCAN, with Löwdin's projections of the states", "program": "our DFT code", "known_error": "In our tests on 61 crystals, our DFT code and VASP agreed within 0.05 eV on a centre and 1 point on a share nine times in ten, but another choice of orbitals often changes a share by 10 to 60% of itself, and typically moves a centre by 0.1 eV, or by 0.3 for an early metal's d and 0.7 for a metal's p."}, "notes": ["Our DFT code projects the states on free atoms' orbitals, made orthogonal by Löwdin's method, and our own script averages over energy, so counts and shares are approximate.", "A shell's centre is the mean energy of the middle 80% of its filled states, over all its element's atoms, and its marks are the means around their 10% and 90% points. Its count includes its share of the bonds, so a formally empty shell has one too.", "Energies are from the Fermi level, and states are counted down to −12 eV. A shell may have gaps between its marks, so its centre is a mean and needn't be a level. Weight in a distant band can pull a mark far out, and the centre too.", "Densities of states are of both spins, and are converged to about 5%, except beside narrow peaks and in dips. Those at the Fermi level are averaged over about 0.1 eV, so beside a steep edge they take in its tail.", "The rest of the states lies in shells that aren't named, such as most elements' outer s, or in no orbital, as between the atoms. Most metals' empty p shells aren't projected on, so their neighbours' counts and shares take in part of that weight.", "These states are calculated without spin–orbit coupling, which would split Pt 5d."], "structure": {"cell": {"a": 2.744, "c": 7.816}, "sites": [["Ru", "1a", 0, 0, 0], ["Pd", "1b", 0, 0, 0.5], ["Pt", "2h", 0.5, 0.5, 0.2383]], "relaxed_in": "r²SCAN", "starting_structure": "a calculated one from the Alexandria database"}, "values": {"filled_shells": {"Ru 4d": {"electrons_per_atom": 7.1, "centre_eV": -3.25, "lower_mark_eV": -6.3, "upper_mark_eV": -0.6}, "Pd 4d": {"electrons_per_atom": 9.3, "centre_eV": -2.77, "lower_mark_eV": -5.3, "upper_mark_eV": -0.8}, "Pt 5d": {"electrons_per_atom": 8.8, "centre_eV": -3.89, "lower_mark_eV": -6.2, "upper_mark_eV": -1.1}}, "states_at_the_fermi_level_per_eV_per_atom": 1.24, "mean_states_per_eV_per_atom_in_ranges_from_the_fermi_level": {"−1.5 to 0 eV": 1.15, "−0.3 to 0 eV": 0.98, "0 to 0.3 eV": 1.46, "0 to 1.5 eV": 0.83}, "shares_at_the_fermi_level_percent": {"Ru 4d": 37, "Pt 5d": 36, "Pd 4d": 20, "the rest": 6}, "states_at_the_fermi_level_per_eV_per_atom_of_its_element": {"Ru 4d": 1.86, "Pd 4d": 1.01, "Pt 5d": 0.9}}, "ground_state": {"method": "r²SCAN", "program": "our DFT code", "energy_above_hull_meV_per_atom": 8, "magnetic_order": "none"}, "notes_on_the_results": {"notes": ["Within 1.5 eV of the Fermi level the density of states, per eV and atom and averaged over about 0.1 eV, is highest (1.50) at +0.15 eV. Within 1.5 eV of the Fermi level it is lowest (0.29) at the upper end of that range."]}, "run_times": {"this_property": ["Our DFT code, r²SCAN single point with density of states (4 atoms, 845 k-points, 5,184-point k-mesh for the density of states): 23 s on 4 vCPUs (AMD EPYC)."]}}